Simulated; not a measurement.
{"formula": "K3Gd(BH4)6", "space_group": "P2_1/c", "property": "dielectric response", "method": {"name": "r²SCAN finite displacements for the vibrations and the Born charges, by forces and Berry phases, and HSE06 perturbation theory for the electronic permittivity, at 0 K, in its magnetic order", "program": "dft", "known_error": "In our tests of this method on magnetic insulators in which HSE06 gave a value, most of them with a U, the electronic permittivity was typically 5% from the measured one (12 crystals, whose mean errors reached 10%), and the static one typically 7% (15, many measured at room temperature, whose mean errors reached 21%)."}, "notes": ["Perturbation theory here doesn't take r²SCAN with spin, so the electronic permittivity is HSE06's, on the same structure.", "Harmonic stretches of bonds to H lie several per cent above the real ones.", "The indices and the reflectance, at normal incidence, hold well below the gap and above the vibrations, and the polarisability is by Clausius and Mossotti's relation. A single permittivity is a mean over directions, and the single index and the reflectance follow from the mean electronic permittivity. The principal indices are listed lowest first, and the birefringence is their spread.", "Tensors have x along a and y in the plane of a and b, and a Born tensor is that of the atom at its site's listed position, with a row for each direction of the field. An element's sites are numbered in the structure's order.", "The listed frequencies are harmonic, at Γ and transverse, with each degenerate set given once. Stability away from Γ wasn't calculated.", "The remaining notes are on the crystal's structure and ground state.", "The gap in r²SCAN is typically 20 to 30% too narrow, by our tests.", "r²SCAN can choose the wrong magnetic order, or give one to a crystal that really has none."], "caution": "The crystal's structure or ground state is in some doubt; see the notes after the results.", "values": {"static_permittivity": 7.0, "electronic_permittivity": 2.51, "ionic_permittivity": 4.49, "refractive_index": 1.59, "principal_refractive_indices": [1.581, 1.585, 1.59], "birefringence": 0.009, "reflectance_below_the_gap": 0.051, "electronic_polarisability_Å3_per_formula_unit": 28.7, "static_permittivity_tensor": [[6.83, 0, 0.27], [0, 6.49, 0], [0.27, 0, 7.67]], "electronic_permittivity_tensor": [[2.5, 0, 0], [0, 2.53, 0], [0, 0, 2.51]], "born_charges_e": [{"site": "K1", "mean": 1.21, "tensor": [[1.2, -0.04, -0.08], [0.07, 1.24, 0.01], [0.07, 0.01, 1.19]]}, {"site": "K2", "mean": 1.21, "tensor": [[1.21, -0.02, 0.02], [-0.04, 1.21, -0.04], [-0.03, -0.07, 1.2]]}, {"site": "Gd", "mean": 3.22, "tensor": [[3.17, -0.06, 0.05], [0.03, 3.28, 0.07], [-0.02, 0.05, 3.22]]}, {"site": "B1", "mean": 0.24, "tensor": [[0.33, -0.06, -0.07], [-0.07, 0.17, -0.01], [-0.04, -0.03, 0.23]]}, {"site": "B2", "mean": 0.25, "tensor": [[0.31, 0.02, 0.13], [0.06, 0.27, 0.01], [0.11, 0.01, 0.17]]}, {"site": "B3", "mean": 0.21, "tensor": [[0.13, 0.04, -0.07], [0.04, 0.21, 0.01], [-0.05, 0.04, 0.3]]}, {"site": "H1", "mean": -0.29, "tensor": [[-0.21, 0.07, -0.11], [0.06, -0.25, 0.16], [-0.08, 0.14, -0.41]]}, {"site": "H2", "mean": -0.36, "tensor": [[-0.56, -0.01, -0.23], [0.05, -0.24, 0.01], [-0.21, -0.02, -0.28]]}, {"site": "H3", "mean": -0.39, "tensor": [[-0.44, 0.25, -0.07], [0.21, -0.54, -0.03], [-0.1, 0.01, -0.17]]}, {"site": "H4", "mean": -0.36, "tensor": [[-0.42, 0.09, 0.19], [0.09, -0.17, 0.01], [0.24, -0.01, -0.5]]}, {"site": "H5", "mean": -0.32, "tensor": [[-0.4, 0.08, 0.24], [0.1, -0.19, -0.05], [0.17, -0.01, -0.37]]}, {"site": "H6", "mean": -0.37, "tensor": [[-0.66, 0.03, -0.14], [0.1, -0.29, 0.03], [-0.15, 0.02, -0.17]]}, {"site": "H7", "mean": -0.32, "tensor": [[-0.19, 0.03, -0.02], [0.07, -0.61, 0.04], [-0.01, 0.02, -0.16]]}, {"site": "H8", "mean": -0.37, "tensor": [[-0.22, 0.18, -0.09], [0.16, -0.49, 0.25], [-0.04, 0.19, -0.39]]}, {"site": "H9", "mean": -0.36, "tensor": [[-0.39, 0.25, 0.06], [0.3, -0.48, 0.01], [0.04, 0.05, -0.22]]}, {"site": "H10", "mean": -0.29, "tensor": [[-0.24, -0.12, 0.1], [-0.1, -0.36, 0.11], [0.12, 0.15, -0.28]]}, {"site": "H11", "mean": -0.3, "tensor": [[-0.16, 0, 0.03], [0.02, -0.35, 0.16], [0, 0.21, -0.41]]}, {"site": "H12", "mean": -0.39, "tensor": [[-0.28, 0.04, 0.05], [0.05, -0.15, 0.09], [0, 0.09, -0.73]]}], "infrared_active_frequencies_cm-1": [42, 46, 54, 59, 61, 68, 75, 77, 82, 85, 87, 87, 87, 110, 113, 146, 148, 152, 152, 154, 154, 161, 166, 182, 182, 202, 204, 220, 222, 240, 243, 265, 265, 279, 280, 295, 298, 310, 315, 321, 326, 336, 336, 366, 368, 560, 560, 571, 571, 583, 584, 1045, 1046, 1047, 1047, 1048, 1048, 1130, 1131, 1138, 1138, 1141, 1147, 1175, 1176, 1176, 1177, 1189, 1190, 1219, 1220, 1222, 1222, 1225, 1225, 1309, 1309, 1328, 1328, 1340, 1341, 2304, 2304, 2312, 2315, 2320, 2320, 2326, 2326, 2331, 2332, 2343, 2346, 2436, 2437, 2441, 2444, 2446, 2447, 2462, 2467, 2485, 2490, 2492, 2501], "permittivity_that_each_adds": [0.0, 0.08, 0.05, 0.0, 0.01, 0.05, 0.46, 0.27, 0.0, 0.06, 0.43, 0.78, 0.16, 0.06, 0.0, 0.07, 0.18, 0.03, 0.31, 0.14, 0.01, 0.08, 0.17, 0.28, 0.09, 0.01, 0.01, 0.01, 0.02, 0.0, 0.01, 0.02, 0.01, 0.1, 0.07, 0.08, 0.05, 0.12, 0.0, 0.0, 0.03, 0.0, 0.01, 0.03, 0.0, 0.0, 0.0, 0.0, 0.0, 0.0, 0.0, 0.0, 0.0, 0.0, 0.0, 0.0, 0.0, 0.01, 0.01, 0.01, 0.0, 0.01, 0.0, 0.01, 0.0, 0.0, 0.0, 0.0, 0.0, 0.0, 0.0, 0.0, 0.0, 0.0, 0.0, 0.0, 0.01, 0.01, 0.0, 0.01, 0.0, 0.01, 0.0, 0.01, 0.0, 0.0, 0.0, 0.01, 0.0, 0.0, 0.0, 0.0, 0.0, 0.0, 0.0, 0.01, 0.0, 0.0, 0.0, 0.0, 0.0, 0.0, 0.0, 0.0, 0.0], "other_optical_frequencies_cm-1": [62, 63, 70, 77, 82, 86, 100, 108, 119, 120, 139, 144, 187, 189, 200, 206, 211, 227, 227, 233, 240, 254, 273, 279, 284, 293, 294, 308, 319, 328, 335, 338, 359, 359, 379, 382, 597, 597, 612, 612, 620, 621, 1045, 1045, 1047, 1047, 1049, 1049, 1140, 1141, 1143, 1145, 1153, 1154, 1176, 1177, 1182, 1182, 1190, 1190, 1220, 1220, 1222, 1223, 1227, 1227, 1320, 1321, 1342, 1343, 1353, 1355, 2312, 2313, 2320, 2322, 2331, 2332, 2339, 2339, 2345, 2346, 2358, 2359, 2441, 2441, 2444, 2447, 2457, 2459, 2475, 2475, 2486, 2490, 2494, 2503], "highest_polar_longitudinal_frequency_cm-1": 2502}, "structure": {"cell": {"a": 7.705, "b": 8.181, "c": 13.704, "beta": 123.99}, "sites": [["K", "2a", 0, 0, 0], ["K", "4e", 0.2493, -0.0754, 0.7627], ["Gd", "2d", 0.5, 0, 0.5], ["B", "4e", 0.1361, 0.6729, 0.9332], ["B", "4e", 0.2722, 0.2065, 0.9395], ["B", "4e", 0.4015, 0.5277, 0.7693], ["H", "4e", 0.0023, 0.7349, 0.8405], ["H", "4e", 0.0835, 0.2828, 0.3871], ["H", "4e", 0.1454, 0.5256, 0.9179], ["H", "4e", 0.2846, 0.5712, 0.7993], ["H", "4e", 0.1019, 0.688, 0.0089], ["H", "4e", 0.3065, 0.7361, 0.9672], ["H", "4e", 0.3309, 0.0654, 0.9596], ["H", "4e", 0.3536, 0.2236, 0.535], ["H", "4e", 0.328, 0.2294, 0.3801], ["H", "4e", 0.4324, 0.6416, 0.7241], ["H", "4e", 0.3267, 0.0902, 0.2056], ["H", "4e", 0.5706, 0.4852, 0.8573]], "relaxed_in": "r²SCAN", "starting_structure": "a calculated one from the Materials Project"}, "ground_state": {"method": "r²SCAN", "program": "dft", "energy_above_hull_meV_per_atom": 5, "magnetic_order": "ferromagnetic", "kind_of_order_is_decided_in_this_method": false}, "notes_on_the_results": {"notes": ["Of the 4.49 that the ions add to the mean permittivity, 0.78 comes from the vibration at 87 cm⁻¹ (kinetic energy 70% K, 13% Gd and 11% B), 0.46 from that at 75 cm⁻¹ (73% K and 19% Gd) and 0.43 from that at 87 cm⁻¹ (77% K). The polar vibrations' mean frequency, weighted by what each adds and taken over inverse squares, is 103 cm⁻¹. That leaves out those under 54 cm⁻¹, which together add only 0.09.", "The lowest optical vibration's kinetic energy is 57% Gd, 20% K and 16% B, and the highest one's 90% H.", "The structure's symmetry forbids piezoelectricity.", "For comparison, the crystal was relaxed again and calculated wholly in PBEsol. Its volume there is 2.7% smaller. Its gap on the k-mesh is then 2.96 eV. That gives a mean electronic permittivity of 2.78 and a static one of 7.72, with the lowest vibration at 39 cm⁻¹. That relaxation, and any run in PBEsol with phonons or Berry phases, count in this record's times, but not in its values.", "The remaining notes are on the crystal's structure and ground state.", "The crystal's relaxation moved far from the starting structure.", "The magnetic order is undecided, since the lowest states are too close to rank with confidence. The spins lie 7.7 Å or more apart and hardly couple, so they would be paramagnetic at all but the lowest temperatures."]}, "run_times": {"this_property": ["r²SCAN finite-difference Γ-point phonons with their ground state (68 atoms, 18 k-points, spin-polarised): 25 min on 16 vCPUs (AMD EPYC).", "r²SCAN single point with Berry-phase polarisation, 103 runs (68 atoms, 18 k-points, spin-polarised): 15 to 57 s each on 16 vCPUs, summing to 58 min.", "HSE06 single point (68 atoms, 4 k-points, spin-polarised): 23 s on 16 vCPUs (AMD EPYC).", "HSE06 DFPT permittivity and Born charges with their ground state (68 atoms, 4 k-points, further k-points of its own for the field's response, spin-polarised): 5.0 min on 32 vCPUs (Intel Xeon).", "PBEsol single point, 2 runs (68 atoms, spin-polarised): 10 s (18 k-points) and 23 s (60 k-points) on 16 vCPUs (AMD EPYC).", "PBEsol relaxation (68 atoms, 18 k-points, spin-polarised, 7 steps): 26 s on 16 vCPUs (AMD EPYC).", "PBEsol single point with band energies, 2 runs (68 atoms, 60 k-points, spin-polarised): 25 s (bands at 10 k-points) and 52 s (bands at 47 k-points) on 16 vCPUs (AMD EPYC).", "PBEsol DFPT Γ-point phonons, permittivity and Born charges with their ground state (68 atoms, 18 k-points, further k-points of its own for the field's response, spin-polarised): 5.8 min on 16 vCPUs (Intel Xeon).", "Together these used 27 vCPU-hours."]}}